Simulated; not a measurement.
{"formula": "CdMn2SnO6", "space_group": "R3", "property": "effective masses", "method": {"name": "r²SCAN+U without spin–orbit coupling or phonons, as the bare bands' conductivity masses, averaged over each edge's carriers at 300 K", "program": "The DFT code and BoltzTraP2 26.3.1", "known_error": "We have no test on magnets, whose masses depend strongly on the functional and the U."}, "notes": ["A carrier's mass is the harmonic mean over directions.", "The distance to the next band is the least at one k-point, among the states within 0.1 eV of the edge.", "A density-of-states mass is that of one band with both spins which would hold as many carriers.", "The moments are held in their order, which a real crystal may have lost at 300 K. Another order, even of nearly the same energy, can halve or double a heavy mass.", "These masses can depend strongly on the U, and with the same U two codes differed by a quarter in one of our tests. Real carriers in such a crystal may hop as small polarons, which are left out.", "Coordinates of k are in the reciprocal axes of the conventional cell.", "The remaining notes are on the crystal's structure and ground state.", "In our tests on oxides, the gap in r²SCAN with a U missed measured ones by 0.5 eV on average, and was about as often too wide as too narrow.", "r²SCAN+U can choose the wrong magnetic order, or give one to a crystal that really has none."], "caution": "Some of these results are doubtful; see the notes after them.", "values": {"electron_mass_mₑ": 1.5, "electron_masses_by_direction_mₑ": {"in the ab plane": 1.7, "along c": 1.2}, "electron_density_of_states_mass_mₑ": 3.2, "effective_density_of_conduction_states_at_300_K_per_cm3": 1.5e+20, "conduction_bottom_at": "near k = (0.11, 0.31, 0.89)", "distance_to_the_next_conduction_band_of_its_spin_eV": 0.56, "distance_to_the_conduction_bottom_of_the_other_spin_eV": 0.96, "hole_mass_mₑ": 1.1, "hole_masses_by_direction_mₑ": {"in the ab plane": 1.1, "along c": 1.2}, "hole_density_of_states_mass_mₑ": 2.1, "effective_density_of_valence_states_at_300_K_per_cm3": 7.6e+19, "valence_top_at": "zone-boundary point k = (0.5, 0, 0.5)", "distance_to_the_next_valence_band_of_its_spin_eV": 0.22, "distance_to_the_valence_top_of_the_other_spin_eV": 1.53}, "structure": {"cell": {"a": 5.258, "c": 14.441}, "sites": [["Cd", "3a", 0, 0, 0], ["Mn", "3a", 0, 0, 0.2138], ["Mn", "3a", 0, 0, 0.7282], ["Sn", "3a", 0, 0, 0.5215], ["O", "9b", 0.0371, 0.366, 0.7972], ["O", "9b", 0.0666, 0.7292, 0.284]], "relaxed_in": "r²SCAN+U (U = 1.7 eV on Mn)", "starting_structure": "a calculated one from the Alexandria database"}, "ground_state": {"method": "r²SCAN+U", "program": "dft", "energy_above_hull_meV_per_atom": 50, "magnetic_order": "ferromagnetic"}, "notes_on_the_results": {"notes": ["The gap of these bands, 0.84 eV, is well under HSE06's, 1.61, but HSE06 can overstate the gaps of such compounds, so either may be the nearer."]}, "run_times": {"this_property": ["r²SCAN+U single point with band energies, 6 runs (10 atoms, 8×8×8 k-mesh, spin-polarised): from 15 s (bands at 1 k-point) to 85 s (bands at 320 k-points) on 16 vCPUs (Intel Xeon), summing to 4.4 min.", "BoltzTraP2, band interpolation and Boltzmann transport (10 atoms, 4 bands, 601 irreducible k-points): 8 s on 4 vCPUs (AMD EPYC).", "Together these used 71 vCPU-minutes."]}}